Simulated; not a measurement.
{"formula": "Sr2Au3Al", "space_group": "Pmm2", "property": "orbital make-up of the electronic states", "method": {"name": "r²SCAN, with Löwdin's projections of the states", "program": "our DFT code", "known_error": "In our tests on 61 crystals, our DFT code and VASP agreed within 0.05 eV on a centre and 1 point on a share nine times in ten, but another choice of orbitals often changes a share by 10 to 60% of itself, and typically moves a centre by 0.1 eV, or by 0.3 for an early metal's d and 0.7 for a metal's p."}, "notes": ["Our DFT code projects the states on free atoms' orbitals, made orthogonal by Löwdin's method, and our own script averages over energy, so counts and shares are approximate.", "A shell's centre is the mean energy of the middle 80% of its filled states, over all its element's atoms, and its marks are the means around their 10% and 90% points. Its count includes its share of the bonds, so a formally empty shell has one too.", "Energies are from the Fermi level, and states are counted down to −12 eV, or −17 for Al 3p. A shell may have gaps between its marks, so its centre is a mean and needn't be a level. Weight in a distant band can pull a mark far out, and the centre too.", "Densities of states are of both spins, and are converged to about 5%, except beside narrow peaks and in dips. Those at the Fermi level are averaged over about 0.1 eV, so beside a steep edge they take in its tail.", "The rest of the states lies in shells that aren't named, such as most elements' outer s, or in no orbital, as between the atoms. Most metals' empty p shells aren't projected on, so their neighbours' counts and shares take in part of that weight.", "The empty d shell of Sr is projected on for the shares, and not for the counts.", "The d shell of Sr is wide enough to take in part of the neighbours' states, so its weight at the Fermi level can be too high.", "These states are calculated without spin–orbit coupling, which would split Au 5d."], "structure": {"cell": {"a": 4.129, "b": 4.564, "c": 8.134}, "sites": [["Sr", "1a", 0, 0, 0], ["Sr", "1b", 0, 0.5, 0.4686], ["Au", "1c", 0.5, 0, 0.3251], ["Au", "1c", 0.5, 0, 0.6708], ["Au", "1d", 0.5, 0.5, 0.1208], ["Al", "1d", 0.5, 0.5, 0.8081]], "relaxed_in": "r²SCAN", "starting_structure": "a calculated one from the Alexandria database"}, "values": {"filled_shells": {"Au 5d": {"electrons_per_atom": 9.8, "centre_eV": -4.73, "lower_mark_eV": -5.7, "upper_mark_eV": -3.6}, "Al 3p": {"electrons_per_atom": 2.6, "centre_eV": -2.36, "lower_mark_eV": -5.6, "upper_mark_eV": -0.2}}, "states_at_the_fermi_level_per_eV_per_atom": 0.58, "mean_states_per_eV_per_atom_in_ranges_from_the_fermi_level": {"−1.5 to 0 eV": 0.33, "−0.3 to 0 eV": 0.55, "0 to 0.3 eV": 0.53, "0 to 1.5 eV": 0.53}, "shares_at_the_fermi_level_percent": {"Al 3p": 33, "Sr 4d": 31, "Au 5d": 6, "the rest": 30}, "states_at_the_fermi_level_per_eV_per_atom_of_its_element": {"Sr 4d": 0.53, "Au 5d": 0.074, "Al 3p": 1.14}}, "ground_state": {"method": "r²SCAN", "program": "our DFT code", "energy_above_hull_meV_per_atom": 46, "magnetic_order": "none"}, "notes_on_the_results": {"notes": ["Within 1.5 eV of the Fermi level the density of states, per eV and atom and averaged over about 0.1 eV, is highest (0.62) at −0.10 eV. Within 1.5 eV of the Fermi level it is lowest (0.20) at −1.15 eV."]}, "run_times": {"this_property": ["Our DFT code, r²SCAN single point with density of states, 2 runs (6 atoms, 360 k-points, 1,920-point k-mesh for the density of states): 29 to 30 s each on 16 vCPUs (AMD EPYC).", "Of these, the runs added for the analysis of the shells (methods run: r²SCAN) used 7.7 vCPU-minutes.", "Of these, the runs added for the analysis of the Fermi level (methods run: r²SCAN) used 8.0 vCPU-minutes.", "A calculation may also rest on runs that weren't added for it."]}}